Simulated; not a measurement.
{"formula": "Cs3TiBr7", "space_group": "P4/mbm", "property": "relaxed structure and formation energy", "method": {"name": "r²SCAN+rVV10", "program": "dft"}, "notes": ["A learned potential took the relaxation's first steps, and DFT finished it. No distortion of lower symmetry was looked for, except any that an order of spins or orbitals brings, so the crystal may be unstable against one.", "The hull is built from a list of measured and predicted phases of these elements, in the same method. Most of those were relaxed by a learned potential and then loosely by DFT, which in a few left the potential's cell as it was.", "In our tests the cohesive energies of 22 transition metals missed by 0.4 eV per atom on average, and a compound carries its elements' errors in proportion.", "A label such as Cs1 counts that element's sites, in the structure's order.", "The formation energy is relative to bcc Cs, ω-Ti (lower in r²SCAN+rVV10 than its usual form) and solid Br₂.", "Our list of phases has no other structure of this formula, so none was compared.", "The gap of a halide in r²SCAN+rVV10 is typically 25 to 35% too narrow, by our tests."], "values": {"formation_energy_eV_per_atom": -1.775, "energy_above_hull_meV_per_atom": 44, "cohesive_energy_eV_per_atom": 3.38, "band_gap_eV": 1.7, "gap_is_direct": true, "least_direct_gap_eV": 1.7, "density_g_per_cm3": 4.13, "volume_Å3_per_atom": 36.74, "magnetic_order": "none", "dimensions_of_bonding": 3, "is_polar": false, "nearest_neighbours_Å": {"Ti–Br": 2.5, "Cs–Br": 3.58}, "neighbours": {"Cs1": "6 Br (2 at 3.73 and 4 at 3.86 Å) [CsBr₆ octahedron; 8 more Br at 4.51 Å]", "Cs2": "10 Br at 3.58 to 3.84 Å", "Ti": "6 Br (2 at 2.50 and 4 at 2.51 Å) [TiBr₆ octahedron]", "Br1": "6 Cs (2 at 3.73 and 4 at 3.84 Å)", "Br2": "1 Ti at 2.50 Å and 4 Cs (2 at 3.73 and 2 at 3.86 Å)", "Br3": "1 Ti at 2.51 Å and 3 Cs (1 at 3.58 and 2 at 3.69 Å)"}, "lowest_mixture_of_other_formulas": [{"formula": "Cs2TiBr6", "space_group": "Fm-3m", "share_of_atoms": 0.818, "formation_energy_eV_per_atom": -1.765, "structure_is_by_analogy": true}, {"formula": "CsBr", "space_group": "Pm-3m", "share_of_atoms": 0.182, "formation_energy_eV_per_atom": -2.06, "structure_is_from": "the Materials Project"}], "energy_above_that_mixture_meV_per_atom": 44}, "structure": {"cell": {"a": 10.407, "c": 7.462}, "sites": [["Cs", "2a", 0, 0, 0], ["Cs", "4h", 0.1756, 0.6756, 0.5], ["Ti", "2d", 0, 0.5, 0], ["Br", "2b", 0, 0, 0.5], ["Br", "4g", 0.1697, 0.6697, 0], ["Br", "8k", 0.38, 0.88, 0.2388]], "relaxed_in": "r²SCAN+rVV10", "before_relaxation": {"source": "a calculated one from the Alexandria database", "space_group": "P4/mbm", "cell": {"a": 10.766, "c": 7.642}, "sites": [["Cs", "2a", 0, 0, 0], ["Cs", "4h", 0.1767, 0.6767, 0.5], ["Ti", "2d", 0, 0.5, 0], ["Br", "2b", 0, 0, 0.5], ["Br", "4g", 0.1661, 0.6661, 0], ["Br", "8k", 0.383, 0.883, 0.235]]}}, "notes_on_the_results": {"notes": ["No moments survive from a start with parallel spins.", "The band gap is direct, at Γ."], "on_the_method": {"known_error": "On compounds with a large volume per atom in our tests, it missed measured formation enthalpies by 0.06 eV per atom and volumes by 1.7% on average. Its competing phases and elements may have used any of our builds. Put on one zero, their energies agreed within 0.13 meV per atom in nine of ten, but about one magnetic run in fifty ended in another state."}}, "run_times": {"relaxation_and_ground_state": ["The learned potential PET-MAD, first guess at the structure, which DFT may not use (22 atoms): 10 s on 4 vCPUs (AMD EPYC).", "r²SCAN+rVV10 single point (22 atoms, 3×3×3 k-mesh, spin-polarised): 14 s on 16 vCPUs (Intel Xeon).", "r²SCAN+rVV10 relaxation, 2 runs (22 atoms): 14 s (54 k-points, 2 steps) and 26 s (3×3×3 k-mesh, 6 steps) on 16 vCPUs (Intel Xeon).", "r²SCAN+rVV10 single point with band energies, 2 runs (22 atoms, 3×3×3 k-mesh): 16 s (bands at 14 k-points) and 22 s (bands at 31 k-points) on 16 vCPUs (Intel Xeon).", "Together these used 25 vCPU-minutes."]}}